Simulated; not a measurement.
{"formula": "SrTe", "space_group": "Fm-3m", "property": "the gap, split-off energies, and Rashba and valley splittings of an insulator", "method": {"name": "a study of the band edges with spin–orbit coupling, starting from the crystal as relaxed in r²SCAN+rVV10", "program": "dft", "settings": {"functional": "r2SCAN"}, "run_in": "r²SCAN with spin–orbit coupling", "as_run": ["The DFT code calculated the crystal again in r²SCAN with spin–orbit coupling, self-consistently and with no atom moved."], "in_general": "The DFT code finds the band edges self-consistently with spin–orbit coupling, on the ground state's structure. A Rashba or other linear coefficient is half the slope at which the spins' branches part, from where time reversal joins them. In r²SCAN, split-off energies lie typically 5% under the measurements in Carrier and Wei (arXiv:cond-mat/0403409). One giant Rashba splitting matches Sakano's photoemission (arXiv:1205.3005). The gaps are too narrow. The DFT code gives the levels and spins. Our own scripts take their differences and slopes, and take the crystal field out of a split-off energy by Hopfield's model."}, "notes": ["The DFT code calculated the crystal again in r²SCAN with spin–orbit coupling, self-consistently and with no atom moved.", "The crystal has an inversion, which with time reversal keeps every level twofold, so no band's spins are split."], "structure": {"cell": {"a": 6.666}, "sites": [["Sr", "4a", 0, 0, 0], ["Te", "4b", 0.5, 0.5, 0.5]], "relaxed_in": "r²SCAN+rVV10", "starting_structure": "a calculated one from the Materials Project"}, "values": {"band_gap_with_spin–orbit_coupling_in_r²SCAN_in_eV": 1.85, "split-off_energy_of_the_valence_edge_in_r²SCAN_in_eV": 0.852, "spin_splitting_at_the_valence_edge_in_r²SCAN_in_meV": 0, "linear_coefficient_of_the_valence_edge's_spin_splitting_in_r²SCAN_in_eV_Å": 0, "share_of_Rashba's_pattern_in_the_valence_edge's_spins_in_r²SCAN_in_%": 0, "share_of_the_valence_edge's_spins_on_one_axis_in_r²SCAN_in_%": null, "overall_share_of_the_valence_edge's_spins_on_one_axis_in_r²SCAN_in_%": null, "split-off_energy_of_the_conduction_edge_in_r²SCAN_in_eV": null, "spin_splitting_at_the_conduction_edge_in_r²SCAN_in_meV": 0, "linear_coefficient_of_the_conduction_edge's_spin_splitting_in_r²SCAN_in_eV_Å": 0, "share_of_Rashba's_pattern_in_the_conduction_edge's_spins_in_r²SCAN_in_%": 0, "share_of_the_conduction_edge's_spins_on_one_axis_in_r²SCAN_in_%": null, "overall_share_of_the_conduction_edge's_spins_on_one_axis_in_r²SCAN_in_%": null, "valley_splitting_of_the_valence_edge_in_r²SCAN_in_meV": 0}, "notes_on_the_results": {"notes": ["Band gap with the coupling: 1.85 eV, indirect, from Γ to X, against 2.12 eV without it.", "Without the coupling, the valence edge at Γ is a threefold level. With it, the edge there is fourfold, counting spins, and a twofold level lies 852 meV lower, which is the split-off energy.", "Without the coupling, the conduction edge isn't a threefold level that lies clear of the other bands, so it gets no split-off energy."]}, "run_times": {"this_calculation": ["r²SCAN single point, 2 runs (2 atoms): 1 s (8×8×8 k-mesh) and 2 s (5×5×5 k-mesh) on 4 vCPUs (AMD EPYC).", "r²SCAN single point with band energies, 3 runs (2 atoms, 5×5×5 k-mesh): from 1 s (bands at 12 k-points) to 2 s (bands at 47 k-points) on 4 vCPUs, summing to 4 s.", "r²SCAN+SOC single point with band energies (2 atoms, 5×5×5 k-mesh, with a search for the band edges over many further k-points): 9 s on 4 vCPUs (AMD EPYC).", "Together these used 64 vCPU-seconds."]}}